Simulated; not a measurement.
{"formula": "Ag2HgSnSeS3", "space_group": "Cm", "property": "spontaneous polarisation and its reversal", "method": {"name": "r²SCAN+rVV10, with a search for a non-polar structure from which the Berry phase could be followed, at 0 K", "program": "The DFT code, with our own scripts for that search", "known_error": "The error of these figures isn't known, since our tests against measurement counted no such run."}, "notes": ["Of three far references that were found, DFT was given only the one that a learned potential, PET-OMat, chose after relaxing each itself. No value here is the potential's.", "References were sought only in the crystal's primitive cell. An antipolar order that needs a larger cell wasn't tried, and could lie far lower, even below the crystal.", "The search can miss a real ferroelectric, as in our tests it did NaNO₂, which reverses by turning its groups.", "The values leave out spin–orbit coupling.", "The remaining notes are on the crystal's structure and ground state.", "r²SCAN+rVV10 puts Cu's and Ag's filled d levels too high, so such a compound's gap is typically 0.6 to 1.1 eV too narrow, and can close."], "caution": "Some of these results are doubtful; see the notes after them.", "structure": {"cell": {"a": 8.248, "b": 8.095, "c": 7.247, "beta": 124.25}, "sites": [["Ag", "4b", 0, 0.2255, 0], ["Hg", "2a", 0.467, 0, 0.4842], ["Sn", "2a", 0.9743, 0, 0.4834], ["Se", "2a", 0.3469, 0, 0.7519], ["S", "2a", 0.8492, 0, 0.7147], ["S", "4b", 0.3644, 0.2616, 0.2384]], "relaxed_in": "r²SCAN+rVV10", "starting_structure": "a calculated one from the Open Quantum Materials Database"}, "values": {"spontaneous_polarisation_μC_per_cm2": null, "switching_barrier_upper_bound_meV_per_atom": null, "polar_well_depth_upper_bound_meV_per_atom": null, "ideal_switching_field_upper_bound_MV_per_cm": null}, "ground_state": {"method": "r²SCAN+rVV10", "program": "dft", "energy_above_hull_meV_per_atom": 31, "magnetic_order": "none"}, "notes_on_the_results": {"notes": ["This run failed a check, so its figures are only in these notes, as calculated, and aren't given as values. The non-polar structure that was found is so distant that, without a firm path to it, it says little of the polar well.", "No polarisation or barrier is given. The reference is a non-polar structure halfway to the reversed crystal, but it has no gap, or one under 0.15 eV, in r²SCAN+rVV10 (whose gaps are usually too narrow). Each atom is taken straight to a nearby place of its kind in the reversed copy, so routes on which a group turns far, and most on which layers slide, aren't tried.", "Relaxed with its symmetry held, the reference has space group P-1, and came out 307 meV per atom above the crystal.", "With its own axes and origin, it has a = 4.943 Å, b = 6.156 Å, c = 6.758 Å, alpha = 105.39°, beta = 107.73° and gamma = 103.64°, with Ag at 2i (0.4623, 0.7864, 0.0943), Hg at 1a (0, 0, 0), Sn at 1g (0, 0.5, 0.5), Se at 1b (0, 0, 0.5), S at 1f (0.5, 0, 0.5) and S at 2i (0.3365, 0.4023, 0.1971).", "The reference lies so high that it says little of how firmly the crystal is polar, and no depth is given for the polar well.", "The search found only far references, which take a large shear, or a shift of over 1.2 Å for some atom or 0.56 Å as a root mean square. A real crystal may well not switch by so long a route."]}, "run_times": {"this_property": ["The learned potential PET-OMat, screening of polarisation-switching paths (8 atoms, 3 paths): 24 s on 4 vCPUs (AMD EPYC).", "r²SCAN+rVV10 relaxation, 3 runs (8 atoms): from 28 s (240 k-points, 8 steps) to 39 s (100 k-points, 17 steps) on 16 vCPUs (AMD EPYC), summing to 1.7 min.", "Together these used 28 vCPU-minutes."]}}